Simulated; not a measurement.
{"step": "Al(CH3)2Cl2* + RuCl3* → Ru(CH3)Cl3* + Al(CH3)Cl2*", "face": "RuAl(100)", "about": "Part of a network of reactions for the thermal atomic layer deposition of RuAl on itself. The slab was cut from the crystal at rev-vdW-DF2's lattice (a = 2.993 Å), and is 8.8 Å thick, with its lowest 57% of atoms held and Al outermost. In rev-vdW-DF2 it had the lowest surface energy of 8 endings of 5 low-index faces that aren't polar, each in its smallest cell, at chemical potentials midway between those of the film's equilibria with its two neighbouring solids. In rev-vdW-DF2's tests of this slab with Cl, CO and an adatom, a finer k-mesh than the energies' moved an energy of adsorption by up to 0.02 eV (0.9%), a wider cell (where the site was the same) by 0.02 eV (0.9%), and more held layers by 0.02 eV (1.2%), where the percentages are of those energies' mean size.", "method": "Plane-wave PAW DFT in our DFT code. rev-vdW-DF2 made the structures and vibrations, from starts that learned potentials proposed, and r²SCAN+rVV10, optB88-vdW and RPBE are single points on those structures. optB88-vdW is close kin to rev-vdW-DF2, so their agreement shows little, and RPBE has no dispersion, so it binds large fragments too weakly. A star marks what is adsorbed. Each fragment is alone in its cell on a clean face, where a film that grows is crowded and rough. Energies are electronic, with no zero-point energy unless they say so. The slab is Al48Ru36, with its lowest 48 atoms held, in a cell of 1.07 nm² by 27.5 Å, with a dipole correction. Its k-mesh is 2×2 shifted for structures and 3×3 for energies, which are extrapolated from a Gaussian smearing of 0.2 eV. Each energy had a search for lower electronic states. rev-vdW-DF2's also tested for a magnet, and the other methods have spin only where it found one. Wavenumbers are with the slab held still, so by the reduced mass the stretch of a bond to one of its atoms is too low, by up to about half where that atom is much the lighter. Reactants and products are each at their lowest found, and apart, from runs that aren't among those timed here. Atoms count as bonded within 1.22 times the sum of their covalent radii plus 0.1 Å, and hollows of different stacking aren't told apart.", "search": "The learned potential PET-MAD began 18 scans and 40 guesses with the bonds half made, and refined the lowest, which it also tried at 24 other places. Another learned potential climbed from 32 copies of the lowest tops. DFT tried 2 of the lowest paths, and a lower one may exist. Moves between sites and conformers are taken to be faster than the step. One calculator jumped between all these structures, which is the likely cause of any warning on its trajectory's energy.", "known_errors": ["Against 15 barriers of small molecules on Ru, Rh, Ir and NiAl, derived from measurements (three are those of functionals that match molecular beams, one of them RPBE), the mean absolute error was 0.41 eV (46% of the mean size) in rev-vdW-DF2, 0.50 (55%) in r²SCAN+rVV10, 0.35 (39%) in optB88-vdW and 0.16 (18%) in RPBE. On average rev-vdW-DF2 put the 7 from the gas 0.56 eV (77%) too low, the 5 splittings on the surface 0.29 eV (31%) too low and the 3 recombinations 0.28 eV (22%) too high. In rev-vdW-DF2, 29 differences between them of over 0.2 eV (0.87 on average) were 58% off, and 86% had the right sign. So rev-vdW-DF2 missed our pass mark (0.2 eV and 25%, with differences under 50% off and 85% right in sign). RPBE met it. Trends between faces are barely tested. No measured case had a halogen, a precursor or a large ligand, or was on Mo or a silicide.", "In all 26 whole reactions that were checked against tabulated enthalpies (of metal halides, carbonyls and RuO₄), all four methods put the way from the gaseous precursor to the film too far uphill, by a mean 1.6 to 1.9 eV a molecule (47% to 57% of the mean size). Their spread doesn't show this error, and how it's shared among the steps is unknown.", "A random 162 steps were searched again on PET-MAD alone, about three times as hard and from another seed. In rev-vdW-DF2 its top was over 0.1 eV lower (about 14% of a typical barrier) in 24, and that much higher in 11. Only 10 of the lower ones were converged saddles that lead to the products, and those were at most 0.5 eV lower.", "As a test of the program alone, VASP made r²SCAN+rVV10 single points on the same structures for 1099 steps of smaller fragments without spin. Its barriers differed from our DFT code's by a mean 0.004 eV (0.6% of their mean size), and by at most 0.03."], "outcome": "On the lowest proposed path DFT couldn't converge this step's saddle, so the barrier is only an estimate, which may be too high or too low. The top is no stationary point: DFT relaxed it with its reacting coordinates held where PET-MAD's path was highest, and with springs on any other bond within the adsorbate that was about to part. ", "reaction_energy_eV": {"rev-vdW-DF2": -0.42, "r²SCAN+rVV10": -0.5, "optB88-vdW": -0.44, "RPBE": -0.45, "range": "0.08 eV, 18% of their mean size (0.08 eV without RPBE)", "signs": "agree"}, "in_rev-vdW-DF2": {"apart": {"Al(CH3)2Cl2*": "Al to 4 Al and 1 Ru; C to 1 Al (×2); Cl to 1 Al (×2)", "RuCl3*": "Ru to 4 Al and 1 Ru; Cl to 1 Al (×3)", "Al(CH3)Cl2*": "Al to 4 Al and 1 Ru; Cl to 1 Al (×2)", "Ru(CH3)Cl3*": "Ru to 4 Al; C to 1 Al; Cl to 1 Al (×3)"}, "at_the_top": {"bonds_to_the_slab_Å": {"Cl10–Al(s)": [2.5], "Cl11–Al(s)": [2.67], "Ru12–Al(s)": [2.57, 2.8, 2.81, 2.99], "Cl13–Al(s)": [2.39], "Cl14–Al(s)": [2.33], "Cl15–Al(s)": [2.27]}, "own_bonds_Å": {"Al1–C2": 1.94, "Al1–C6": 2.35, "Al1–H7": 1.87, "Al1–Cl10": 2.24, "Al1–Cl11": 2.23, "C6–Ru12": 2.13, "Ru12–Cl13": 2.4, "Ru12–Cl14": 2.41, "Ru12–Cl15": 2.49}, "bader_charge_e": -2.96, "bader_charges_e": {"Al1": 2.29, "C2": -0.73, "C6": -0.42, "Cl10": -0.88, "Cl11": -0.86, "Ru12": -0.09, "Cl13": -0.72, "Cl14": -0.72, "Cl15": -0.76}, "work_function_eV": {"clean": 3.36, "with_it": 3.95}, "largest_move_of_a_slab_atom_Å": 0.17, "wavenumbers_cm-1": "79i 41 54 56 76 91 96 102 111 119 132 139 145 155 163 170 189 192 215 217 245 256 273 292 342 361 396 465 652 662 672 680 962 1036 1192 1382 1399 1404 1406 2616 2896 2941 2973 3019 3022", "structure_Å": "Al1 0.00 0.00 3.45; C2 0.28 0.09 5.36; H3 0.13 -0.90 5.82; H4 -0.42 0.79 5.84; H5 1.31 0.41 5.60; C6 0.12 2.20 2.63; H7 0.15 1.23 2.06; H8 -0.91 2.58 2.57; H9 0.43 2.18 3.70; Cl10 0.82 -1.89 2.56; Cl11 -2.09 -0.17 2.69; Ru12 1.96 3.07 1.97; Cl13 2.70 0.84 2.52; Cl14 1.31 5.35 2.41; Cl15 4.32 3.78 2.39; Al(s) 0.93 -1.49 0.10; Al(s) -1.59 0.16 0.08; Al(s) 0.20 2.73 0.13; Al(s) 1.74 5.17 0.13; Al(s) 4.27 3.52 0.14; Al(s) 2.59 1.04 0.14"}}, "doubts": ["Some of these results are doubtful; see the notes after them."], "notes_on_the_results": {"doubts": ["RuCl3* is 0.34 eV higher in rev-vdW-DF2 in the lowest pose found with no bond past the usual limit."]}, "run_times": ["a search for a fragment's poses with the learned potential PET-MAD (95 atoms): 532 s on 16 vCPUs (AMD EPYC).", "a search for a step's saddles with the learned potential PET-MAD (99 atoms): 2,022 s on 16 vCPUs (AMD EPYC).", "rev-vdW-DF2 search for a saddle and its ends in our DFT code, with the learned potential PET-MAD choosing the steps (99 atoms): 2,467 s on 16 vCPUs (AMD EPYC).", "rev-vdW-DF2 relaxation of a slab in our DFT code (84 atoms): 28 s on 16 vCPUs (AMD EPYC).", "rev-vdW-DF2 single point on a slab in our DFT code, with a search for lower electronic states, 3 runs (84 to 99 atoms): 16 to 475 s each on 16 vCPUs (AMD EPYC).", "r²SCAN+rVV10 single point on a slab in our DFT code, with a search for lower electronic states, 2 runs (84 to 99 atoms): 105 to 128 s each on 16 vCPUs (AMD EPYC).", "optB88-vdW single point on a slab in our DFT code, with a search for lower electronic states, 2 runs (84 to 99 atoms): 30 to 65 s each on 16 vCPUs (AMD EPYC).", "RPBE single point on a slab in our DFT code, with a search for lower electronic states, 2 runs (84 to 99 atoms): 25 to 48 s each on 16 vCPUs (AMD EPYC).", "searches for saddles and their ends with a learned potential, and not DFT (99 atoms): 19 s on one shared H100.", "rev-vdW-DF2 force constants of an adsorbate by finite differences in our DFT code, 3 runs (99 atoms): 403 to 500 s each on 16 vCPUs (AMD EPYC)."]}